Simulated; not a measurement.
{"formula": "ZrNiGa2", "space_group": "Cmcm", "property": "plasma frequency and Fermi velocity", "method": {"name": "r²SCAN", "program": "The DFT code and BoltzTraP2 26.3.1", "known_error": "In our tests on 28 metals, its plasma frequencies missed the measured ones by 13% in the median and were mostly too high, most of all in the magnets Fe and FeSn, at 1.7 and 2.6 times the measured."}, "notes": ["BoltzTraP2 interpolated the bands from 308 irreducible k-points. The sums over the Fermi surface are at 300 K, without spin–orbit coupling. The plasma frequency is Drude's, unscreened. All electrons are taken to have one mean free path λ, which isn't calculated. Correlations that make electrons heavier are left out."], "values": {"plasma_frequency_eV": 3.58, "rms_fermi_velocity_1e5_m_per_s": 3.89, "resistivity_times_mean_free_path_1e-16_ohm_m2": 18.2, "lowest_plasma_frequency_eV": 3.09, "highest_plasma_frequency_eV": 3.99, "resistivity_times_mean_free_path_along_best_axis_1e-16_ohm_m2": 14.3, "resistivity_times_mean_free_path_along_worst_axis_1e-16_ohm_m2": 23.9}, "structure": {"cell": {"a": 4.06, "b": 9.566, "c": 6.295}, "sites": [["Zr", "4c", 0, 0.0769, 0.25], ["Ni", "4c", 0, 0.7932, 0.25], ["Ga", "8f", 0, 0.3671, 0.0503]], "relaxed_in": "r²SCAN", "starting_structure": "a calculated one from the Alexandria database"}, "ground_state": {"method": "r²SCAN", "program": "dft", "energy_above_hull_meV_per_atom": 0, "magnetic_order": "none"}, "notes_on_the_results": {"notes": ["The plasma frequency is 3.99 eV along b, 3.61 along a and 3.09 along c, with a root mean square of 3.58. On their own k-mesh, these sums have 0.50 states per eV and atom at the Fermi level.", "The resistivity times λ is 14.3 × 10⁻¹⁶ Ω m² along b, 18.7 along a and 23.9 along c, with a harmonic mean of 18.2."]}, "run_times": {"this_property": ["r²SCAN single point with band energies (8 atoms, 384 k-points, bands at 120 k-points): 17 s on 4 vCPUs (AMD EPYC).", "r²SCAN single point with band energies, 2 runs (8 atoms, 384 k-points): 8 s (bands at 308 k-points) and 9 s (bands at 320 k-points) on 16 vCPUs (AMD EPYC).", "BoltzTraP2, band interpolation and Boltzmann transport, 2 runs (8 atoms): 6 s (4 bands, 120 irreducible k-points) and 7 s (5 bands, 308 irreducible k-points) on 4 vCPUs (AMD EPYC).", "Together these used 6.5 vCPU-minutes."]}}